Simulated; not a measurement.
{"formula": "Ba2CuPtO6", "space_group": "P-3m1", "property": "magnetic ordering temperature, exchange couplings and magnons", "method": {"name": "r²SCAN linear response, with a classical Monte Carlo", "program": "The DFT code and UppASD 6.0.2"}, "notes": ["These values belong to the calculated collinear order, which may well not be the real one, and another order would have others.", "The spins are turned slightly, with all the electrons free to relax, and the energy is mapped on E = −Σ J e·e over pairs of unit vectors, so a positive J favours parallel spins.", "The response leaves out the U with which the crystal was relaxed.", "The model leaves out anisotropy, which can hold a collinear order against a small gain.", "The Curie–Weiss temperature is much rougher than an ordering temperature, and can have the wrong sign where couplings compete.", "A coupling's neighbours are the number of such pairs that an atom of its first site has, on average.", "The values leave out spin–orbit coupling.", "The remaining notes are on the crystal's structure and ground state.", "r²SCAN+U can choose the wrong magnetic order, or give one to a crystal that really has none."], "caution": "Some of these results are doubtful; see the notes after them.", "values": {"curie_temperature_K": null, "mean_field_temperature_K": null, "curie_weiss_temperature_K": 170, "model_keeps_the_order": false, "magnon_bandwidth_meV": null, "mean_spins_with_what_they_induce_μB": {"Cu": 1.21}, "chief_couplings": [{"pair": "Cu–Cu", "distance_Å": 5.1, "neighbours": 2, "J_meV": 26.1}, {"pair": "Cu–Cu", "distance_Å": 5.71, "neighbours": 6, "J_meV": 0.27}, {"pair": "Cu–Cu", "distance_Å": 7.65, "neighbours": 12, "J_meV": -0.6}, {"pair": "Cu–Cu", "distance_Å": 10.2, "neighbours": 2, "J_meV": -1.6}]}, "structure": {"cell": {"a": 5.705, "c": 5.098}, "sites": [["Ba", "2d", "1/3", "2/3", 0.2388], ["Cu", "1a", 0, 0, 0], ["Pt", "1b", 0, 0, 0.5], ["O", "6i", 0.1548, 0.8452, 0.7492]], "relaxed_in": "r²SCAN+U (U = 3 eV on Cu)", "starting_structure": "a calculated one from the Alexandria database"}, "ground_state": {"method": "r²SCAN+U", "program": "dft", "energy_above_hull_meV_per_atom": 63, "magnetic_order": "ferromagnetic", "kind_of_order_is_decided_in_this_method": false}, "notes_on_the_results": {"notes": ["An oxide or a halide without a gap is often a false metal, whose couplings can be far from the real crystal's.", "In this calculation it is a metal. The moment on Pt (0.13 μB) counts as induced, and not as a spin. Induced moments are by Hirshfeld's partitioning.", "All of one atom's couplings add up to: Cu +43.9 meV. The model fades them out between 12 and 24 Å, and each sum is of the faded ones, though the chief couplings are given whole.", "Cooled in UppASD, the model ends in a spiral with a period of about 8.6 Å, 4.0 meV per spin below this order. That gain is 15.5% of the cooled state's energy. In that state the Cu–Cu pairs at 5.71 Å that are parallel in this order have a mean cosine of −0.50, and the Cu–Cu pairs at 7.65 Å that are parallel in this order have a mean cosine of −0.50.", "In a classical Monte Carlo (UppASD) the cooled state orders at 49 K, against 201 K in mean field. Since that state isn't the collinear order that was calculated, neither of its temperatures is given as a value. Couplings from small turns may not hold so far from the calculated order, so they suggest only that turning some spins would lower it.", "The response is on a k-mesh of 750 points, with a smearing of 0.1 eV.", "A metal's distant couplings converge slowly. In our test on 142 metals of up to 16 atoms, by the force theorem, a k-mesh 1.5 times as fine, with the couplings faded out by 36 Å, changed the mean-field temperature by a median 1%. It changed those stiffnesses and magnon speeds that we would give as values by a median 3%, and one in ten by over 14%, and it reversed the order's stability against small turns in 9 of the metals.", "The remaining notes are on the crystal's structure and ground state.", "The magnetic order is undecided, since the lowest states are too close to rank with confidence.", "The crystal comes out as a metal with its U, which suits insulators: a U favours moments, and an order of charges or orbitals that would open a gap can be missed.", "Spin–orbit coupling takes the ground state's density of states at the Fermi level from 0.44 to 0.17 per eV per atom."]}, "run_times": {"this_property": ["r²SCAN single point (10 atoms, 150 k-points, spin-polarised, light settings): 18 s on 4 vCPUs (AMD EPYC).", "r²SCAN single point with exchange couplings (10 atoms, 750 k-points, spin-polarised): 2.7 min on 8 vCPUs (AMD EPYC).", "UppASD, classical Heisenberg Monte Carlo temperature scan with the model's ground state (1 spin and 202 couplings per cell, supercells of some thousands of spins): 3.0 min on 2 vCPUs (AMD EPYC).", "Together these used 29 vCPU-minutes."]}}